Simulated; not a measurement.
{"formula": "C9H10ClNO", "space_group": "P-1", "property": "band gap under pressure", "method": {"name": "r²SCAN+rVV10, from cells of slightly less and more volume with the shape and atoms relaxed, at 0 K", "program": "dft", "known_error": "In our tests of r²SCAN on nine mostly stiff crystals without moments, the gap's dE/d ln V was on average 1.0 eV from the measured one and its dE/dP 7 meV per GPa, though a soft crystal's error per GPa can be many times that."}, "notes": ["The remaining notes are on the crystal's structure and ground state.", "In a crystal of molecules, the gap in r²SCAN+rVV10 was typically 35 to 45% narrower than by G₀W₀ in our tests."], "caution": "Some of these results are doubtful; see the notes after them.", "structure": {"cell": {"a": 6.218, "b": 6.887, "c": 10.181, "alpha": 98.28, "beta": 95.95, "gamma": 104.86}, "sites": [["C", "2i", 0.0303, 0.2663, 0.1219], ["C", "2i", 0.0326, 0.758, 0.0206], ["C", "2i", 0.0808, 0.7767, 0.6611], ["C", "2i", 0.0927, 0.2823, 0.7609], ["C", "2i", 0.1426, 0.3095, 0.4011], ["C", "2i", 0.1369, 0.796, 0.7972], ["C", "2i", 0.2636, 0.3521, 0.1829], ["C", "2i", 0.2715, 0.8466, 0.0839], ["C", "2i", 0.3083, 0.3729, 0.3253], ["H", "2i", 0.009, 0.1256, 0.7121], ["H", "2i", -0.0063, 0.3815, 0.7288], ["H", "2i", 0.1825, 0.3228, 0.5087], ["H", "2i", 0.2594, 0.3301, 0.7325], ["H", "2i", 0.2848, 0.3634, 0.9611], ["H", "2i", 0.2934, 0.8505, 0.1916], ["H", "2i", 0.3111, 0.8588, 0.8419], ["H", "2i", 0.3314, 1.0026, 0.0653], ["H", "2i", 0.3757, 0.7573, 0.0385], ["H", "2i", 0.4817, 0.436, 0.3724], ["O", "2i", 0.4232, 0.4054, 0.1145], ["N", "2i", 0.1246, 0.2998, 0.9056], ["Cl", "2i", 0.2849, 0.8693, 0.5632]], "relaxed_in": "r²SCAN+rVV10", "starting_structure": "a measured one from the Crystallography Open Database"}, "values": {"gap_slope_with_pressure_meV_per_GPa": null, "gap_slope_with_log_volume_eV": null, "least_direct_gap_slope_with_log_volume_eV": null, "hydrostatic_bulk_modulus_GPa": null}, "ground_state": {"method": "r²SCAN+rVV10", "program": "dft", "energy_above_hull_meV_per_atom": 232, "band_gap_eV": 2.09, "magnetic_order": "none"}, "notes_on_the_results": {"notes": ["Under pressure the structure rearranges, with atoms moving by up to 0.13 Å, so the numbers that follow may be far off, and don't count as results. With 2% less and more volume (steps of 0.02 in ln V), and the shape and atoms relaxed, the pressure changes by +0.23 and −0.20 GPa, which is a bulk modulus of 10.8 GPa. Each 1% of volume changes a by 0.46%, b by 0.41% and c by 0.21%, and the angles too. The r²SCAN+rVV10 gap changes by −24 meV when squeezed and by +24 meV when stretched, so dE/d ln V is 1.20 eV and dE/dP is −110.9 meV per GPa. The least direct gap changes by −21 meV when squeezed and by +21 meV when stretched, so its dE/d ln V is 1.05 eV and its dE/dP is −96.4 meV per GPa.", "The remaining notes are on the crystal's structure and ground state.", "Its volume ends 8% smaller than in the measured structure from which it began. The calculation leaves out thermal and zero-point expansion."]}, "run_times": {"this_property": ["r²SCAN+rVV10 relaxation in a fixed cell, 11 runs (44 atoms, 112 k-points): from 21 s (1 step) to 2.5 min (12 steps) on 16 vCPUs, summing to 13 min.", "r²SCAN+rVV10 single point with band energies, 3 runs (44 atoms, 24 k-points, bands at 78 k-points): 13 to 22 s each on 16 vCPUs (Intel Xeon), summing to 53 s.", "Together these used 3.7 vCPU-hours."]}}